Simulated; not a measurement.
{"formula": "Bi17W3O33", "space_group": "P1", "property": "refractive index and optical absorption", "method": {"name": "r²SCAN+U by independent particles, moved to HSE06's gap, without excitons, local fields, phonons or spin–orbit coupling", "program": "dft", "known_error": "We have no test on magnets, and in our tests on 54 other crystals with direct gaps over 1.2 eV, it missed the refractive index measured below the gap by 3% on average."}, "notes": ["Those differ slightly, which adds to the error of any difference between the runs, and can by itself fail a check.", "In a magnet one shift for all transitions is crude, and those within an ion's own shell, which colour many such crystals, are missing. With Bi, spin–orbit coupling could lower the edge by anything from almost nothing to about 1.2 eV, and no value from this spectrum is corrected for that. If p, d or f levels of Bi and W form a band edge, spin–orbit coupling mixes them, which can brighten a weak or forbidden transition, though not one that parity forbids, and can shrink the spread between polarisations.", "Spin–orbit coupling, which is left out, may change the gap and this spectrum.", "The onsets share the error of HSE06's gap. In our one test on a magnet of a 4d or 5d metal HSE06's gap was about 2 eV wider than the measured one, and in 44 magnetic insulators of 3d metals it missed by 0.7 eV on average.", "Coordinates of k are in the reciprocal axes of the conventional cell.", "The remaining notes are on the crystal's structure and ground state.", "The gap in r²SCAN+U may be too narrow, but a U on Mo or W can also open a gap in a crystal that is really a metal.", "The magnetic orders were compared without spin–orbit coupling, which is strong on W, and can change which is lowest.", "r²SCAN+U can choose the wrong magnetic order, or give one to a crystal that really has none.", "A U can give moments to a compound with one d electron that really has none, as it does the metal SrVO₃, and VO₂, whose ions really pair."], "caution": "Some of these results are doubtful; see the notes after them.", "values": {"refractive_index_at_long_wavelengths": 2.57, "electronic_permittivity": 6.63, "refractive_index_at_589_nm": 2.55, "refractive_index_at_589_nm_by_polarisation": {"at 28° from a": 2.33, "at 36° from c": 2.65, "at 60° from c": 2.68}, "birefringence_at_long_wavelengths": 0.239, "birefringence_at_589_nm": 0.348, "abbe_number": null, "onset_of_direct_absorption_at_1_per_μm_eV": 1.55, "onset_above_band_gap_eV": 0.3, "onset_of_direct_absorption_at_10_per_μm_eV": 2.02, "direct_absorption_at_589_nm_per_μm": 7.4, "efficiency_of_an_ideal_solar_cell_0.5_μm_thick_by_direct_absorption_percent": 26.9}, "structure": {"cell": {"a": 10.25, "b": 10.488, "c": 10.28, "alpha": 108.45, "beta": 101.93, "gamma": 116.67}, "sites": [["Bi", "1a", 0, 0, 0], ["Bi", "1a", 0.0059, 0.3335, 0.9227], ["Bi", "1a", 0.0441, 0.7053, 0.8195], ["Bi", "1a", 0.1975, 0.3825, 0.6352], ["Bi", "1a", 0.2424, 0.7529, 0.5219], ["Bi", "1a", 0.312, 0.1063, 0.4223], ["Bi", "1a", 0.3277, 0.447, 0.328], ["Bi", "1a", 0.4271, 0.1508, 0.1236], ["Bi", "1a", 0.4942, 0.5274, 0.0449], ["Bi", "1a", 0.5431, 0.8505, 0.9191], ["Bi", "1a", 0.586, 0.1985, 0.8096], ["Bi", "1a", 0.6149, 0.5613, 0.705], ["Bi", "1a", 0.6901, 0.9189, 0.6334], ["Bi", "1a", 0.7297, 0.2649, 0.5251], ["Bi", "1a", 0.7598, 0.5897, 0.4041], ["Bi", "1a", 0.8267, 0.9567, 0.2839], ["Bi", "1a", 0.9022, 0.6382, 0.1134], ["W", "1a", 0.1243, 0.0668, 0.7073], ["W", "1a", 0.4237, 0.818, 0.2377], ["W", "1a", 0.9085, 0.296, 0.2127], ["O", "1a", -0.0429, 0.8524, 0.6022], ["O", "1a", 0.0677, 0.2859, 0.1164], ["O", "1a", 0.0315, 0.5172, 0.3039], ["O", "1a", 0.2378, 0.3052, 0.8091], ["O", "1a", 0.2343, 0.1188, 0.1895], ["O", "1a", 0.205, 0.0809, 0.8945], ["O", "1a", 0.2762, 0.0528, 0.6518], ["O", "1a", 0.3259, 0.8547, 0.3835], ["O", "1a", 0.3147, 0.8466, 0.1041], ["O", "1a", 0.3695, 0.6131, 0.2226], ["O", "1a", 0.3537, 0.3505, 0.5362], ["O", "1a", 0.3326, 0.6118, 0.5219], ["O", "1a", 0.4519, 0.5916, 0.8204], ["O", "1a", 0.5041, 0.9413, 0.7054], ["O", "1a", 0.5126, 0.3971, 0.1967], ["O", "1a", 0.5094, 0.1963, 0.3561], ["O", "1a", 0.5513, 0.2447, 0.6172], ["O", "1a", 0.5574, 0.7906, 0.1154], ["O", "1a", 0.6303, 0.9852, 0.3914], ["O", "1a", 0.6017, 0.6072, 0.5005], ["O", "1a", 0.663, 0.4947, 0.9574], ["O", "1a", 0.6904, 0.8259, 0.7992], ["O", "1a", 0.7321, 0.711, 0.2704], ["O", "1a", 0.7354, 0.2729, 0.2468], ["O", "1a", 0.788, 0.0449, 0.094], ["O", "1a", 0.7666, 0.1956, 0.7259], ["O", "1a", 0.8178, 0.5297, 0.6212], ["O", "1a", 0.8245, 0.2929, 0.0134], ["O", "1a", 1.0502, 1.1084, 0.54], ["O", "1a", 0.9179, 0.8524, 0.1248], ["O", "1a", 0.9476, 0.0887, 0.7885], ["O", "1a", 1.0163, 0.2751, 0.3618], ["O", "1a", 0.9589, 0.5639, 0.9295]], "relaxed_in": "r²SCAN+U (U = 3 eV on W)", "starting_structure": "a calculated one from the Materials Project"}, "ground_state": {"method": "r²SCAN+U", "program": "dft", "energy_above_hull_meV_per_atom": 53, "magnetic_order": "ferromagnetic", "kind_of_order_is_decided_in_this_method": false}, "notes_on_the_results": {"notes": ["Every transition is moved down by 0.12 eV, which makes the least direct gap 1.28 eV, as in HSE06. The band gap in HSE06 is 1.25 eV, and without phonons nothing is absorbed between the two.", "The transition across r²SCAN+U's least direct gap, at a point near k = (0.17, 0.08, −0.25), is weak: its Kane energy 2|p|²/m is 0.09 eV, as a mean over polarisations. The first transition at that point whose mean Kane energy is 1 eV or more lies 2.31 eV higher.", "Some polarisation reaches 1 per μm at 1.31 eV, and at 1.68 eV all of them do, a spread of 0.36 eV. The first polarisation lies at 34° from a and the last at 34° from c, 90° apart. In between, the strongest absorption falls back to 1.1 per μm, at 1.50 eV.", "Up to 8 eV, the mean ε₂, smoothed by 0.1 eV, has peaks of 2.4 at 1.7 eV and 7.3 at 5.5 eV.", "Light of 589 nm lies above the direct gap, so the index there is the real part of a complex one, which we haven't tested and which can change fast with the wavelength. The mean index doesn't rise from 656 nm to 486, where it is 2.81 and 2.56, so it has no Abbe number.", "The mean indices, the absorption, its onsets and the efficiency are from n and k averaged over the three principal polarisations, whose permittivities are the eigenvalues of the complex tensor. The electronic permittivity is the mean of those eigenvalues in the static limit, and so needn't be the mean index squared. At 589 nm the three polarisations have indices of 2.33, 2.65 and 2.67, and coefficients 4πk/λ of 15, 4.4 and 2.4 per μm. The onsets that are given for single polarisations are for linear ones, which needn't be these. Where the polarisations differ much, a real film or powder can be far from their mean, depending on its grains' size and orientation.", "Sunlight (AM1.5G) offers 37.6 mA/cm² above the band gap of 1.25 eV, of which a film 500 nm thick on a mirror, with no reflection at its front, absorbs 30.8. With only the radiative loss of a perfect absorber with that gap, a film's efficiency would be 26.9%.", "HSE06 can hold up moments and open a false gap in a compound of a 4d or 5d metal that is really a metal, as many ruthenates and molybdates are.", "The remaining notes are on the crystal's structure and ground state.", "The crystal's relaxation moved far from the starting structure.", "The magnetic order is undecided, since the lowest states are too close to rank with confidence. The spins lie 10.2 Å or more apart and hardly couple, so they would be paramagnetic at all but the lowest temperatures.", "The ground state's band edges weren't searched for again with spin–orbit coupling, so its gap with that may be too wide."]}, "run_times": {"this_property": ["HSE06 single point with band energies (53 atoms, 8 k-points, bands at 5 k-points, spin-polarised): 4.3 min on 32 vCPUs (AMD EPYC).", "PBEsol+U single point, 2 runs (53 atoms, 8 k-points, spin-polarised): 36 s to 2.1 min each on 4 vCPUs.", "PBEsol+U search for the lowest filling of the orbitals (53 atoms, 8 k-points, spin-polarised, light settings): 18 s on one H100 GPU.", "HSE06 single point with band energies (53 atoms, 8 k-points, bands at 5 k-points, spin-polarised): 18 min on 32 vCPUs (Intel Xeon).", "r²SCAN+U single point with independent-particle optics (53 atoms, 4×4×4 k-mesh, 437 bands, k·p interpolation between the k-points, spin-polarised): 28 s on one H100 GPU.", "r²SCAN+U single point with independent-particle optics (53 atoms, 4×4×4 k-mesh, 1 k-point for the optics, 85 empty bands, spin-polarised): 44 s on one H100 GPU.", "Together these used 12 vCPU-hours and 90 s of an H100."]}}